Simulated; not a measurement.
{"formula": "La5Co2In", "space_group": "Immm", "property": "electric field gradients and quadrupole couplings", "method": {"name": "r²SCAN", "program": "dft", "known_error": "In our tests on 74 crystals, 83 quadrupole couplings of various elements lay typically 10% from the measured ones, and within 25% four times in five, though small ones can be far off."}, "notes": ["The gradients are for atoms at rest. Vzz is the tensor's principal value of largest size. A coupling is the size of eQVzz/h, for the isotope's tabulated quadrupole moment Q (Stone, IAEA, INDC(NDS)-0833, 2021). A site's number counts its element's sites in the structure's order.", "Spin–orbit coupling is left out, which can move the gradients at and beside In. In our tests it moved some heavy elements' by next to nothing, and Bi's in Bi₂Se₃ by over half.", "The remaining notes are on the crystal's structure and ground state.", "r²SCAN puts the magnetic metals Cr, Fe and Co too low in energy beside many of their compounds, so one that has been made can seem unstable, most of all where that element is among its competing phases."], "caution": "Some of these results are doubtful; see the notes after them.", "structure": {"cell": {"a": 4.019, "b": 7.294, "c": 15.45}, "sites": [["La", "2a", 0, 0, 0], ["La", "8l", 0, 0.239, 0.3477], ["Co", "4i", 0, 0, 0.1801], ["In", "2d", 0.5, 0, 0.5]], "relaxed_in": "r²SCAN", "starting_structure": "a calculated one from the Alexandria database"}, "values": {"sites": {"La1": {"Vzz_1e21_V_per_m2": -10.6, "asymmetry": 0.56, "isotope": "139La", "quadrupole_coupling_size_MHz": 52.8, "highest_NQR_line_MHz": 10.9}, "La2": {"Vzz_1e21_V_per_m2": 5.78, "asymmetry": 0.02, "isotope": "139La", "quadrupole_coupling_size_MHz": 28.8, "highest_NQR_line_MHz": 6.17}, "Co": {"Vzz_1e21_V_per_m2": -2.2, "asymmetry": 0.78, "isotope": "59Co", "quadrupole_coupling_size_MHz": 22.3, "highest_NQR_line_MHz": 4.47}, "In": {"Vzz_1e21_V_per_m2": 10.8, "asymmetry": 0.65, "Vzz_axis": "along a", "isotope": "115In", "quadrupole_coupling_size_MHz": 201, "highest_NQR_line_MHz": 32.3}}}, "ground_state": {"method": "r²SCAN", "program": "dft", "energy_above_hull_meV_per_atom": 136, "magnetic_order": "none"}, "notes_on_the_results": {"notes": ["By Löwdin's projections, In's p orbital along the axis of Vzz holds 0.66 electrons, and the two across it 0.80 each on average. These counts move charge from anions to cations, so they compare only between sites with like neighbours, and to about 0.03 electron. In our tests an imbalance of under 0.2 electron followed the gradient poorly.", "At La1, La2 and Co, a coarser mesh of k-points may change the gradient by up to a quarter, or by 0.04 × 10²¹ V/m² where it is small."]}, "run_times": {"this_property": ["r²SCAN single point with electric field gradients, 2 runs (8 atoms): 17 s (1,024 k-points) and 29 s (2,000 k-points) on 16 vCPUs (AMD EPYC).", "r²SCAN single point (8 atoms, 432 k-points): 1.8 min on 4 vCPUs (Intel Xeon).", "Together these used 19 vCPU-minutes."]}}